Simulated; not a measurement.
{"material": "amorphous Si₉₃Zr₇ oxide", "nominal_atomic_percent": {"O": 66.67, "Si": 31.0, "Zr": 2.33}, "how_its_cells_were_made": "The learned potential PET-MAD-S 1.6 cooled 6 melts of about 100 atoms (starting temperature 4400 to 4500 K) at 96 to 99 K/ps, with its pressure corrected to DFT's, to 45% of their starting temperature, and then to 300 K in a few ps. VASP, in r²SCAN+rVV10 without spin, then relaxed each glass's atoms and volume at 0 K. Springs kept the hot anions from pairing. So fast a quench leaves more disorder than a real glass has, and the composition may really crystallise or unmix.", "cell": "Number 2 of 6. One cell's values scatter about the glass's.", "atoms_in_the_cell": {"O": 68, "Si": 31, "Zr": 3}, "structure": {"method": "A learned potential's quench, last relaxed in r²SCAN+rVV10 by our DFT code.", "cubic_cell_side_angstrom": 11.401, "positions_angstrom": {"O": [[6.56, 7.59, 0.07], [4.25, 6.54, 11.09], [8.16, 0.15, 10.66], [0.62, 3.73, 0.78], [7.81, 8.8, 2.9], [8.67, 6.92, 10.33], [3.21, 0.63, 1.37], [9.75, 1.18, 6.14], [0.86, 9.99, 8.51], [7.9, 1.73, 1.35], [4.88, 5.36, 6.62], [6.51, 2.98, 4.15], [7.05, 9.39, 5.34], [7.45, 9.29, 9.57], [9.59, 4.81, 5.33], [4.8, 2.15, 5.91], [3.56, 7.66, 4.17], [11.01, 7.53, 9.4], [5.75, 0.53, 0.52], [9.25, 3.23, 3.17], [4.22, 2.43, 10.99], [10.7, 1.53, 1.26], [2.59, 5.08, 4.82], [9.84, 9.94, 9.21], [10.21, 4.9, 9.54], [2.43, 9.54, 6.51], [9.17, 6.58, 7.81], [0.67, 6.79, 3.61], [3.22, 3.44, 7.44], [3.67, 10.14, 8.8], [4.9, 2.48, 2.13], [11.1, 8.63, 6.99], [8.19, 0.2, 8.07], [9.4, 3.72, 0.61], [9.04, 7.73, 4.92], [4.92, 10.39, 6.45], [0.12, 6.38, 1.03], [5.19, 4.15, 9.09], [4.92, 4.86, 3.26], [2.17, 5.23, 2.16], [2.85, 9.53, 2.25], [9.55, 10.77, 2.21], [10.84, 2.44, 10.21], [10.37, 8.35, 2.33], [9.79, 5.76, 2.87], [9.22, 2.73, 8.22], [0.38, 3.5, 8.0], [0.52, 5.81, 6.44], [2.2, 10.28, 11.13], [1.92, 5.5, 10.81], [4.5, 9.14, 11.04], [0.31, 4.26, 3.92], [6.76, 2.36, 10.36], [7.34, 2.14, 6.52], [6.45, 7.02, 4.48], [6.37, 0.42, 4.74], [0.8, 10.96, 1.85], [4.9, 1.68, 8.55], [4.83, 7.9, 1.95], [4.92, 9.89, 3.81], [3.25, 5.83, 8.63], [8.7, 9.06, 0.44], [0.78, 2.2, 5.65], [7.04, 4.11, 1.89], [2.99, 0.66, 7.14], [2.46, 7.99, 9.84], [10.95, 0.85, 3.8], [0.36, 10.98, 5.92]], "Si": [[8.39, 3.22, 1.77], [10.9, 6.87, 2.45], [1.23, 5.21, 0.82], [8.65, 1.55, 7.26], [1.53, 5.38, 3.65], [6.3, 1.92, 5.33], [3.97, 1.94, 7.26], [10.51, 3.41, 8.95], [10.99, 8.97, 8.68], [5.28, 2.68, 9.78], [5.8, 10.35, 5.07], [11.17, 0.99, 5.38], [7.17, 1.16, 0.02], [5.02, 7.8, 0.37], [4.49, 1.5, 0.92], [9.77, 6.43, 9.29], [7.84, 8.23, 10.77], [10.85, 0.32, 2.29], [3.17, 9.43, 10.16], [9.07, 9.25, 2.0], [4.22, 4.76, 7.94], [10.04, 4.47, 3.84], [3.53, 10.51, 7.24], [2.97, 6.48, 10.09], [8.37, 10.62, 9.35], [0.88, 9.82, 6.85], [4.01, 8.76, 3.07], [7.59, 8.17, 4.4], [10.75, 2.85, 0.36], [2.28, 10.7, 1.3], [5.81, 3.62, 2.84]], "Zr": [[1.27, 4.01, 6.32], [10.13, 6.6, 6.13], [4.69, 6.11, 4.73]]}}, "density": {"method": "The volume that VASP's r²SCAN+rVV10 gave after the learned potential's quench.", "known_error": "It was 4% from the measured density (root mean square) in 45 oxide glasses and dense films.", "g_per_cm3": 2.5}, "thermal_conductivity": {"method": "Calculated by the harmonic theory of Allen and Feldman, in r²SCAN+rVV10 without spin, by our plane-wave PAW DFT code. That relaxed the cell's atoms again at its volume, to 0.003 eV/Å, and found its force constants by perturbation theory, at 500 eV and Γ. They were interpolated to 4×4×4 wavevectors, with the long-ranged forces of the Born charges. A mode's diffusivity sums its couplings to the others by the heat flux, and we gave that sum's delta function a Gaussian's standard deviation of 1.4 meV, which is four spacings of the lower half of the modes. The modes have Bose–Einstein statistics, and the structure is frozen at every temperature. Anharmonicity, the long free paths of sound waves, any electrons' heat and a film's interfaces are left out.", "known_error": "It usually reads low, and it failed its check on films. For about 55 bulk oxide glasses at room temperature, it gave a median 0.8 of the measured value, and 0.65 to 1.1 for eight in ten. About a quarter of those were measured as diffusivities, which we multiplied by our own heat capacities. For 19 oxide and nitride films the median was 0.8 too, but that range was 0.5 to 1.6, and it predicted the changes between one laboratory's films no better than assuming none. In–Zn and In–Ga–Zn oxides read 0.45 to 0.75, and no oxide of Hf or Zr could be checked. Other temperatures are nearly unchecked, and the cold values can be much lower still, as Si₃N₄'s was at 100 K.", "at_300_k_w_per_m_k": 0.886, "along_x_y_and_z_at_300_k_w_per_m_k": [0.735, 0.918, 1.01], "by_temperature_w_per_m_k": {"100 K": 0.465, "150 K": 0.629, "200 K": 0.742, "250 K": 0.824, "300 K": 0.886, "400 K": 0.972, "500 K": 1.03, "600 K": 1.06}}, "dielectric_response": {"method": "Perturbation theory in r²SCAN+rVV10 by our DFT code, on a shifted 2×2×2 mesh, with the ions' part from the harmonic modes at Γ. One soft mode can dominate that part in a cell.", "known_error": "These weren't themselves checked against measurements. In 356 oxide cells both constants were a median 2% above those of a method in VASP, whose static constant erred by about 25% against measured oxides. That one was 1.6 to 1.8 times too high for five of nine films with much La or Zr, and only 0.4 to 0.6 of the four highest measured constants, those of Nb₂O₅, SrTa₂O₆, LaLuO₃ and a bismuth borate.", "electronic_dielectric_constant": 2.32, "static_dielectric_constant": 4.65, "mean_born_charges_e": {"O": -1.68, "Si": 3.27, "Zr": 4.34}}, "run_times": ["r²SCAN+rVV10 relaxation, perturbation theory with a field and Allen–Feldman sums in our DFT code (102 atoms): 594 s on 16 vCPUs (AMD EPYC)."]}